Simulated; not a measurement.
{"formula": "Tl2WO4", "space_group": "P-3m1", "property": "quasiparticle band gap", "method": {"name": "G₀W₀ from r²SCAN, without phonons or spin–orbit coupling, but for the values that name the coupling", "program": "dft", "known_error": "In our tests on 47 oxides of early transition metals, G₀W₀ from r²SCAN was nearly always too wide: by 0.3 eV on average against ten band gaps, and by 1.2 against 37 edges of absorption. With Ti, V or Cr that is probably partly because our basis is incomplete."}, "notes": ["For the gap with spin–orbit coupling, each band edge is moved as the coupling moves it in r²SCAN.", "Excitons absorb light below this gap: by some tens of meV in a covalent semiconductor, by up to several tenths of an eV in an oxide, and by 1 to 4 eV where molecular ions or separate groups, such as NO₂⁻ or VO₄³⁻, hold them.", "The DFT code gives the quasiparticle levels, and our own scripts extrapolate them in plane waves and k-points and interpolate them onto a denser mesh of k-points.", "Coordinates of k are in the reciprocal axes of the conventional cell.", "The remaining notes are on the crystal's structure and ground state.", "A real form can lie above another if it is made at high pressure or temperature. DFT can also misrank two forms, as r²SCAN puts rutile above anatase, and hcp Co above bcc."], "caution": "The crystal's structure or ground state is in some doubt; see the notes after the results.", "structure": {"cell": {"a": 6.226, "c": 8.34}, "sites": [["Tl", "1a", 0, 0, 0], ["Tl", "1b", 0, 0, 0.5], ["Tl", "2d", "1/3", "2/3", 0.1805], ["W", "2d", "1/3", "2/3", 0.6826], ["O", "2d", "1/3", "2/3", 0.4683], ["O", "6i", 0.1786, 0.8214, 0.7566]], "relaxed_in": "r²SCAN", "starting_structure": "a calculated one from the Materials Project"}, "values": {"band_gap_eV": 5.04, "gap_type": "indirect", "valence_top_at": "K", "conduction_bottom_at": "near k = (0.25, 0.25, 0.5)", "least_direct_gap_eV": 5.26, "least_direct_gap_at": "near k = (0.22, 0.31, 0.2)", "numerical_error_eV": 0.11, "quasiparticle_weight_at_valence_top": 0.78, "quasiparticle_weight_at_conduction_bottom": 0.83, "gap_between_the_same_states_in_r²SCAN_eV": 3.58, "gap_between_the_same_states_with_bare_exchange_eV": 10.4, "band_gap_with_spin_orbit_eV": 4.83, "least_direct_gap_with_spin_orbit_eV": 5.05}, "ground_state": {"method": "r²SCAN", "program": "dft", "energy_above_hull_meV_per_atom": 10, "band_gap_eV": 3.58, "band_gap_with_spin_orbit_eV": 3.37, "magnetic_order": "none"}, "notes_on_the_results": {"notes": ["On 18 k-points, with the screening and the empty bands cut off at 100 eV, G₀W₀'s gap is an unconverged 4.59 eV. Extrapolating the mesh, from 9 and 18 points, changes that by −0.01 eV. Extrapolating the basis, by runs with harder PAW files and cutoffs of up to 260 eV on a coarser mesh, and by a remainder that is fitted to higher cutoffs in small cells, changes it by +0.45 eV. An edge lies between the mesh's points, where the correction is interpolated. The numerical error is about ±0.11 eV, mostly from the basis.", "The remaining notes are on the crystal's structure and ground state.", "The crystal lies 10 meV per atom above another structure of this formula, one built by analogy with a form of Tl₂MoO₄, in space group C2."]}, "run_times": {"this_property": ["G₀W₀@r²SCAN quasiparticle energies with their ground state, 5 runs (14 atoms): from 15 s (3 k-points, 700 bands, 100 eV screening cutoff) to 68 s (3 k-points, 1,441 bands, 165 eV screening cutoff) on 4 vCPUs (Intel Xeon), summing to 3.2 min.", "G₀W₀@r²SCAN quasiparticle energies with their ground state (14 atoms, 3 k-points, 2,759 bands, 260 eV screening cutoff): 49 s on 16 vCPUs (Intel Xeon).", "r²SCAN single point with band energies, 2 runs (14 atoms, 36 k-points): 9 s (bands at 4 k-points) and 11 s (bands at 2 k-points) on 4 vCPUs (Intel Xeon).", "r²SCAN+SOC single point with band energies (14 atoms, 36 k-points, with a search for the band edges over many further k-points): 7 s on 16 vCPUs (AMD EPYC).", "Together these used 29 vCPU-minutes."]}}